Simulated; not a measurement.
{"formula": "Ag2CuAsS4", "space_group": "I-4", "property": "phonon spectrum", "method": {"name": "harmonic phonons by finite displacements in r²SCAN", "program": "The DFT code for the forces and phonopy 4.13 for the dynamical matrices, with our own scripts for the force constants, their interpolation and the sums", "known_error": "In our tests of r²SCAN on insulators without moments, the highest optical frequency at Γ, without any longitudinal shift, was typically 1.3% from the measured one (91 crystals) and the entropy at 298 K 1.2% (62), with nine in ten within about 6 and 4%, but one soft polar mode was 30% too low. Those tests had phonopy's usual interpolation, and not this one, which hasn't been tested against measurement. It's least sure for the softest sound waves, which it can make too stiff or too soft, and so for the displacements, above all in layers, chains or molecules."}, "notes": ["The force constants are from frozen waves at 4 distinct wavevectors, on a superlattice that is at least 11 Å across.", "The LO–TO splitting is from Born charges and ε∞ found by perturbation theory with r²SCAN.", "The optical frequencies at Γ are without the shift of the longitudinal modes.", "The sums over the modes are given whether or not the crystal survives to each temperature, and leave out anharmonicity and thermal expansion.", "An instability between the calculated wavevectors could be missed, as could a weak one to a uniform strain.", "The Debye temperature is that of a Debye spectrum with the same mean frequency, and can lie far from the usual one, which rests on the sound waves.", "Wavevectors q are in the reciprocal axes of the conventional cell.", "The remaining notes are on the crystal's structure and ground state.", "r²SCAN puts Cu's and Ag's filled d levels too high, so such a compound's gap is typically 0.6 to 1.1 eV too narrow, and can close."], "values": {"has_imaginary_modes": false, "highest_frequency_cm-1": 373, "optical_frequencies_at_gamma_cm-1": [20, 20, 52, 62, 86, 86, 133, 133, 149, 214, 214, 218, 234, 251, 251, 266, 292, 327, 347, 347, 350], "highest_longitudinal_frequency_at_gamma_cm-1": 363, "frequencies_at_zone_boundary_cm-1": {"q = (1/2, 0, 1/2)": [27, 36, 44, 49, 56, 67, 79, 85, 106, 124, 133, 149, 189, 206, 224, 230, 255, 266, 272, 281, 322, 349, 352, 369], "q = (0, 0, 1)": [29, 29, 43, 47, 47, 52, 82, 82, 110, 135, 143, 143, 205, 205, 212, 226, 257, 257, 274, 287, 322, 354, 354, 373], "q = (1/2, 1/2, 0)": [33, 36, 41, 43, 46, 49, 78, 81, 109, 130, 146, 150, 196, 207, 208, 230, 240, 268, 280, 290, 323, 354, 358, 359]}, "dispersion_cm-1": {"(ζ, 0, 0)": {"ζ = 0": [0, 0, 0, 20, 20, 51, 62, 86, 87, 133, 136, 149, 214, 216, 218, 234, 251, 259, 266, 292, 327, 347, 350, 361], "ζ = 1/4*": [21, 28, 31, 35, 51, 60, 69, 84, 86, 129, 134, 151, 197, 212, 227, 230, 255, 260, 268, 289, 326, 347, 349, 364], "ζ = 1/2*": [31, 37, 42, 48, 56, 67, 79, 87, 102, 124, 132, 150, 189, 207, 223, 231, 257, 264, 272, 281, 322, 348, 355, 367], "ζ = 3/4*": [33, 38, 41, 45, 52, 56, 81, 84, 110, 135, 138, 143, 194, 206, 221, 225, 257, 261, 274, 282, 320, 352, 361, 366], "ζ = 1": [29, 29, 43, 47, 47, 52, 82, 82, 110, 135, 143, 143, 205, 205, 212, 226, 257, 257, 274, 287, 322, 354, 354, 373]}, "(ζ, ζ, 0)": {"ζ = 0": [0, 0, 0, 20, 20, 51, 62, 86, 87, 133, 136, 149, 214, 216, 218, 234, 251, 259, 266, 292, 327, 347, 350, 361], "ζ = 1/8*": [19, 19, 25, 29, 43, 54, 66, 84, 87, 132, 134, 150, 203, 212, 226, 231, 254, 260, 267, 291, 327, 347, 351, 362], "ζ = 1/4*": [25, 31, 36, 39, 55, 64, 77, 83, 91, 124, 138, 152, 194, 206, 224, 231, 251, 266, 270, 289, 326, 348, 353, 362], "ζ = 3/8*": [33, 36, 39, 42, 52, 55, 78, 83, 104, 127, 143, 152, 196, 201, 217, 231, 243, 268, 276, 290, 324, 352, 355, 361], "ζ = 1/2": [33, 36, 41, 43, 46, 49, 78, 81, 109, 130, 146, 150, 196, 207, 208, 230, 240, 268, 280, 290, 323, 354, 358, 359]}, "(0, 0, ζ)": {"ζ = 0": [0, 0, 0, 20, 20, 52, 62, 86, 86, 133, 133, 151, 214, 214, 222, 234, 251, 251, 266, 293, 327, 347, 347, 363], "ζ = 1/4*": [15, 15, 24, 24, 31, 51, 64, 85, 85, 134, 134, 150, 213, 213, 220, 234, 252, 252, 267, 293, 326, 348, 348, 365], "ζ = 1/2*": [22, 22, 35, 35, 45, 51, 77, 84, 84, 138, 138, 147, 209, 209, 215, 231, 254, 254, 270, 291, 324, 351, 351, 368], "ζ = 3/4*": [27, 27, 44, 44, 44, 52, 83, 83, 99, 141, 142, 142, 206, 206, 212, 228, 256, 256, 273, 288, 322, 353, 353, 372], "ζ = 1": [29, 29, 43, 47, 47, 52, 82, 82, 110, 135, 143, 143, 205, 205, 212, 226, 257, 257, 274, 287, 322, 354, 354, 373]}}, "density_of_states": {"bin_width_cm-1": 20, "percent_of_modes": [0, 11, 12, 5, 6, 3, 7, 5, 0, 4, 6, 7, 5, 8, 4, 0, 4, 8, 4]}, "mean_frequency_cm-1": 177, "mean_frequency_by_element_cm-1": {"Ag": 66, "Cu": 115, "As": 203, "S": 242}, "debye_temperature_of_the_mean_frequency_K": 340, "widest_gap_cm-1": 35, "branch_groups": [{"branches": 9, "range_cm-1": [0, 111], "kinetic_energy_percent": {"Ag": 58, "Cu": 22, "S": 13}}, {"branches": 3, "range_cm-1": [124, 153], "kinetic_energy_percent": {"As": 38, "S": 29, "Cu": 19, "Ag": 14}}, {"branches": 8, "range_cm-1": [188, 293], "kinetic_energy_percent": {"S": 87}}, {"branches": 1, "range_cm-1": [319, 327], "kinetic_energy_percent": {"S": 99}}, {"branches": 3, "range_cm-1": [346, 373], "kinetic_energy_percent": {"S": 67, "As": 33}}], "zero_point_energy_meV_per_atom": 33.0, "vibrational_free_energy_meV_per_atom": {"50 K": 32, "100 K": 26, "200 K": 3, "298 K": -30, "600 K": -173, "1000 K": -423}, "vibrational_entropy_J_per_K_mol_atoms": {"50 K": 6.9, "100 K": 15.1, "200 K": 27.8, "298 K": 36.7, "600 K": 53.4, "1000 K": 65.9}, "isochoric_heat_capacity_J_per_K_mol_atoms": {"50 K": 8.8, "100 K": 15.1, "200 K": 21.1, "298 K": 23.0, "600 K": 24.4, "1000 K": 24.8}, "isochoric_specific_heat_at_298_K_J_per_g_K": 0.382, "mean_on_site_force_constant_N_per_m": {"Ag": 43, "Cu": 66, "As": 241, "S": 125}, "rms_displacement_along_one_axis_at_298_K_Å": {"Ag": 0.187, "Cu": 0.149, "As": 0.097, "S": 0.127}, "rms_displacement_along_one_axis_at_0_K_Å": {"Ag": 0.057, "Cu": 0.056, "As": 0.041, "S": 0.055}, "rms_displacement_by_axis_at_298_K_Å": {"Ag": {"c": 0.189, "perpendicular to c": 0.186}, "Cu": {"c": 0.136, "perpendicular to c": 0.155}, "As": {"c": 0.097, "perpendicular to c": 0.097}, "S": {"c": 0.135, "perpendicular to c": 0.122}}}, "structure": {"cell": {"a": 5.696, "c": 10.343}, "sites": [["Ag", "2a", 0, 0, 0], ["Ag", "2c", 0, 0.5, 0.25], ["Cu", "2b", 0, 0, 0.5], ["As", "2d", 0, 0.5, 0.75], ["S", "8g", 0.2045, 0.7426, 0.6251]], "relaxed_in": "r²SCAN", "starting_structure": "a calculated one from the Alexandria database"}, "ground_state": {"method": "r²SCAN", "program": "dft", "energy_above_hull_meV_per_atom": 13, "magnetic_order": "none"}, "notes_on_the_results": {"notes": ["For the interpolation, each force constant, apart from the dipoles' part, which is summed by Ewald's method, is shared among its pair's periodic images, with weights that fall as the seventh power of their distance, and the shares are then adjusted to meet Born and Huang's conditions of rotational invariance and zero stress. That leaves the modes at the superlattice's own wavevectors as they were calculated.", "The zone's boundary is listed only where a wave doubles the cell. The softest mode there has 67% of its kinetic energy on Ag, 17% on S and 11% on Cu. Ag moves furthest.", "The dispersion's lines are in the reciprocal axes of the conventional cell, and run from Γ up to the wave that doubles the primitive cell. A point with * is interpolated, which is least sure for the lowest branches, and can make a real mode imaginary, or an imaginary one real. At ζ = 0 the longitudinal modes have their shift for that direction."]}, "run_times": {"this_property": ["r²SCAN single point (8 atoms, 8×8×8 k-mesh): 43 s on 4 vCPUs (AMD EPYC).", "r²SCAN single point, 58 runs: from 23 s (8 atoms, 8×8×8 k-mesh) to 95 s (16 atoms, 256 k-points) on 16 vCPUs (AMD EPYC), summing to 58 min.", "r²SCAN DFPT permittivity and Born charges with their ground state (8 atoms, 245 k-points, 9×9×9 k-mesh for the density and further k-points of its own for the field's response): 4.8 min on 4 vCPUs (Intel Xeon 6975P-C).", "phonopy, phonon spectrum and thermal properties from given force constants (8 atoms): 4 s on 4 vCPUs (AMD EPYC).", "phonopy, phonon spectrum and thermal properties from given force constants (8 atoms): 15 s on 1 vCPU (Intel Xeon).", "phonopy, phonon density of states from given force constants (8 atoms): 7 s on 1 vCPU (Intel Xeon).", "phonopy, phonon dispersion from given force constants (8 atoms): 1 s on 1 vCPU (Intel Xeon).", "Together these used 16 vCPU-hours."]}}